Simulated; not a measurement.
{"formula": "Ho2RuB6", "space_group": "Pbam", "property": "vacancy", "of": {"defect": "Ho vacancy", "site": ["Ho", "4g", 0.0562, 0.1272, 0], "charge": 0}, "method": {"name": "r²SCAN supercell, relaxed in a fixed cell", "program": "our DFT code", "known_error": "In 25 pure metals the vacancy's energy was 0.3 eV from the measured one on average and up to 1.1 eV off; no alloy or metallic compound was checked, and of magnetic compounds only two oxides, whose O vacancies were 0.3 and 0.9 eV too high."}, "notes": ["It is in a supercell of 108 atoms that repeats every 9.8 Å.", "The 4f electrons of Ho are held in the core, so their moments are left out, and their number can't change beside a vacancy.", "In the compound the chemical potential of Ho is at most its element's, and wherever it is lower, the vacancy costs less by as much.", "An element's sites are numbered in the order in which the structure lists them.", "The remaining notes are on the crystal's structure and ground state.", "Ho is calculated as trivalent, with its 4f electrons held in the core, so their moment and levels are left out. Its PAW file is pslibrary's, regenerated with an added f projector that was set by agreement with VASP."], "values": {"formation_energy_with_its_atom_put_in_its_element_eV": 4.49, "the_same_with_no_atom_moved_eV": 4.89, "element_as": "hcp Ho (space group P6_3/mmc; taken without spin, though weak 5d moments would lower that metal by about 20 meV per atom in r²SCAN with 4f frozen)", "change_of_net_moment_without_4f_moments_muB": 0.0}, "structure": {"cell": {"a": 9.098, "b": 11.461, "c": 3.64}, "sites": [["Ho", "4g", 0.0562, 0.1272, 0], ["Ho", "4g", 0.1777, 0.4141, 0], ["Ru", "4g", 0.1378, 0.6789, 0], ["B", "4h", 0.0166, 0.2872, 0.5], ["B", "4h", 0.0537, 0.5672, 0.5], ["B", "4h", 0.1104, 0.9695, 0.5], ["B", "4h", 0.132, 0.8147, 0.5], ["B", "4h", 0.2093, 0.2336, 0.5], ["B", "4h", 0.2476, 0.58, 0.5]], "relaxed_in": "r²SCAN", "starting_structure": "a calculated one from the Materials Project"}, "ground_state": {"method": "r²SCAN", "program": "our DFT code", "energy_above_hull_meV_per_atom": 0, "magnetic_order_without_4f_moments": "none"}, "notes_on_the_results": {"notes": ["Of the sites that DFT relaxed, the cheapest is Ho1.", "Relaxing moves the nearest atoms: 12 B by 0.05 Å inwards on average; 2 Ru by 0.02 Å inwards; 1 Ho by 0.10 Å inwards.", "A learned potential (PET-OMat) gave DFT its first guess, and found no other low minimum by pushing the atoms around this vacancy. A further site was relaxed only with that potential, which puts Ho2 higher, though it can misrank them."]}, "run_times": {"this_property": ["The learned potential PET-OMat, relaxations of a supercell with a vacancy (107 atoms, 2 defect positions): 58 s on 16 vCPUs (AMD EPYC).", "Our DFT code, r²SCAN relaxation in a fixed cell, 2 runs (18 k-points, 5 steps): 74 s (108 atoms) and 2.2 min (107 atoms) on 16 vCPUs (Intel Xeon).", "Our DFT code, r²SCAN single point, 5 runs: from 65 s (36 atoms, 420 k-points) to 11 min (107 atoms, 140 k-points) on 16 vCPUs (Intel Xeon), summing to 19 min.", "Our DFT code, r²SCAN single point (36 atoms, 54 k-points): 52 s on 4 vCPUs (Intel Xeon).", "Together these used 6.3 vCPU-hours.", "Its runs, timed or not, include those on the perfect crystal, but not any shared ones behind its element's energy."]}}